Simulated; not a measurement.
{"formula": "Ba4AsSe3", "space_group": "Pm-3m", "property": "band gap", "method": {"name": "HSE06, without phonons or spin–orbit coupling", "program": "dft", "known_error": "In our tests HSE06 and r²SCAN disagreed on which magnets are half-metals, as on Co₂MnSi and Co₂FeSi, and we have no test of one spin's gap against measurement."}, "notes": ["HSE06 exaggerates a metal's splitting of the spins, and can make a half-metal of one that really has no such gap, or no moments.", "The calculation keeps the crystal's symmetry, so it could miss a gap that needs orbitals or charges to order, or atoms to pair.", "The remaining notes are on the crystal's structure and ground state.", "r²SCAN+rVV10 can give a metal moments that are too large, or that the real one lacks, and can choose the wrong order."], "structure": {"cell": {"a": 6.622}, "sites": [["Ba", "1a", 0, 0, 0], ["Ba", "3c", 0, 0.5, 0.5], ["As", "1b", 0.5, 0.5, 0.5], ["Se", "3d", 0.5, 0, 0]], "relaxed_in": "r²SCAN+rVV10", "starting_structure": "a calculated one from the Alexandria database"}, "values": {"band_gap_eV": 0.0, "gap_of_one_spin_eV": 2.31, "sizes_of_the_largest_moments_within_atomic_spheres_μB": {"As": 0.66}}, "ground_state": {"method": "r²SCAN+rVV10", "program": "dft", "energy_above_hull_meV_per_atom": 100, "band_gap_eV": 0.0, "magnetic_order": "ferromagnetic"}, "notes_on_the_results": {"notes": ["It is a half-metal in HSE06: the majority spin has a gap of 2.31 eV, with the Fermi level about 0.4 eV above the gap's lower edge.", "In r²SCAN+rVV10 it is a half-metal too."]}, "run_times": {"this_property": ["HSE06 single point with band energies (8 atoms, 54 k-points, bands at 3 k-points, spin-polarised): 38 s on 16 vCPUs (Intel Xeon)."]}}